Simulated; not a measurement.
{"formula": "AgInS2", "space_group": "I-42d", "property": "effective masses", "method": {"name": "r²SCAN without spin–orbit coupling or phonons, as the bare bands' conductivity masses, averaged over each edge's carriers at 300 K", "program": "The DFT code and BoltzTraP2 26.3.1"}, "notes": ["A carrier's mass is the harmonic mean over directions.", "The distance to the next band is the least at one k-point, among the states within 0.1 eV of the edge.", "The remaining notes are on the crystal's structure and ground state.", "r²SCAN puts Cu's and Ag's filled d levels too high, so such a compound's gap is typically 0.6 to 1.1 eV too narrow, and can close."], "caution": "Some of these results are doubtful; see the notes after them.", "structure": {"cell": {"a": 5.898, "c": 11.327}, "sites": [["Ag", "4a", 0, 0, 0], ["In", "4b", 0, 0, 0.5], ["S", "8d", 0.2619, 0.25, 0.125]], "relaxed_in": "r²SCAN", "starting_structure": "a measured one from the Crystallography Open Database"}, "values": {"electron_mass_mₑ": 0.15, "electron_masses_by_direction_mₑ": {"in the ab plane": 0.15, "along c": 0.14}, "electron_density_of_states_mass_mₑ": 0.14, "effective_density_of_conduction_states_at_300_K_per_cm3": 1.3e+18, "conduction_bottom_at": "Γ", "distance_to_the_next_conduction_band_eV": 2.23, "hole_mass_mₑ": 0.81, "hole_masses_by_direction_mₑ": {"in the ab plane": 1.1, "along c": 0.53}, "hole_density_of_states_mass_mₑ": 0.89, "effective_density_of_valence_states_at_300_K_per_cm3": 2.1e+19, "valence_top_at": "Γ", "distance_to_the_next_valence_band_eV": 0.11}, "ground_state": {"method": "r²SCAN", "program": "dft", "energy_above_hull_meV_per_atom": 0, "magnetic_order": "none"}, "notes_on_the_results": {"notes": ["The gap of these bands, 0.82 eV, is well under HSE06's with spin–orbit coupling, 1.46, so a light band's mass is probably too light."], "on_the_method": {"known_error": "These bands' gap is far from HSE06's, which our tests don't cover, and a light band's mass can then be off by a factor of two or more."}}, "run_times": {"this_property": ["r²SCAN single point with band energies, 3 runs (8 atoms, 147 k-points): from 11 s (bands at 30 k-points) to 42 s (bands at 105 k-points) on 4 vCPUs, summing to 84 s.", "r²SCAN single point with band energies, 3 runs (8 atoms, 147 k-points): from 16 s (bands at 204 k-points) to 27 s (bands at 320 k-points) on 16 vCPUs (Intel Xeon), summing to 67 s.", "BoltzTraP2, band interpolation and Boltzmann transport (8 atoms, 4 bands, 411 irreducible k-points): 11 s on 4 vCPUs (AMD EPYC).", "Together these used 24 vCPU-minutes."]}}